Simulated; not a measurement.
{"formula": "Ni8Pt2Sb", "space_group": "C2/m", "property": "magnetic ground state among collinear orders", "method": {"name": "r²SCAN", "program": "dft", "known_error": "On metals of V to Ni other than oxides and halides in our tests, it told rightly whether a magnet has a net moment or is an antiferromagnet in 82 of 96, made strong magnets' net moments 14% too large on average, and gave moments to 13 of 22 that have no magnetic order. Its competing phases and elements may have used any of our builds. Put on one zero, their energies agreed within 0.13 meV per atom in nine of ten, but about one magnetic run in fifty ended in another state."}, "notes": ["The moments are spins alone, and a site's is that within a sphere whose radius is about 0.4 of its atom's shortest bond.", "A label such as Ni1 counts that element's sites, in the structure's order.", "The values with spin–orbit coupling rest on a further run, with no atom moved and the spins started along c. All the others leave it out.", "Moments that are too large can reverse the polarisation's sign, as they do in iron.", "In our tests r²SCAN made most magnetic metals' net moments too large, a few by over half. A weak moment can be several times too large, and even a large one may not be real."], "caution": "Some of these results are doubtful; see the notes after them.", "structure": {"cell": {"a": 13.088, "b": 3.684, "c": 5.797, "beta": 106.01}, "sites": [["Ni", "4i", 0.0884, 0, 0.4582], ["Ni", "4i", 0.1824, 0, 0.9099], ["Ni", "4i", 0.3629, 0, 0.8202], ["Ni", "4i", 0.4567, 0, 0.2819], ["Pt", "4i", 0.2772, 0, 0.3572], ["Sb", "2a", 0, 0, 0]], "relaxed_in": "r²SCAN", "starting_structure": "a calculated one from the Alexandria database"}, "values": {"magnetic_order": "ferromagnetic", "kind_of_order_is_decided_in_this_method": true, "net_moment_μB_per_formula_unit": 4.5, "magnetisation_T": 0.39, "site_moments_μB": {"Ni1": 0.63, "Ni2": 0.63, "Ni3": 0.36, "Ni4": 0.56, "Pt": 0.29}, "spin_polarisation_at_fermi_level_percent": -62, "with_spin_orbit": {"sizes_of_spin_moments_μB": {"Ni": {"from": 0.38, "to": 0.64}, "Pt": 0.29}, "net_spin_moment_μB_per_formula_unit": 4.59}, "without_it_on_the_same_k_points": {"sizes_of_spin_moments_μB": {"Ni": {"from": 0.4, "to": 0.66}, "Pt": 0.3}, "net_spin_moment_μB_per_formula_unit": 4.79}, "list_of_orders": [{"order": "parallel spins", "energy_meV_per_magnetic_atom": 0}, {"order": "spins opposed in none of the Ni4–Ni4 pairs at 2.47 Å, none of the bridged Ni1–Ni4 pairs at 2.54 Å, 1/3 of the Ni2–Pt pairs at 2.55 Å and none of the Ni1–Pt pairs at 2.69 Å (0.3 to 0.6 μB on only 3/4 of the Ni and 0.2 μB on Pt)", "energy_meV_per_magnetic_atom": 11.6}, {"order": "spins opposed in none of the Ni4–Ni4 pairs at 2.47 Å, none of the bridged Ni1–Ni4 pairs at 2.54 Å and all of the Ni2–Ni3 pairs at 2.56 Å (0.1 μB on Pt)", "energy_meV_per_magnetic_atom": 12.6}, {"order": "spins opposed in all of the Ni4–Ni4 pairs at 2.47 Å, all of the bridged Ni1–Ni4 pairs at 2.54 Å, none of the Ni2–Pt pairs at 2.55 Å, none of the Ni2–Ni3 pairs at 2.56 Å and none of the Ni1–Pt pairs at 2.69 Å (0.2 to 0.6 μB on Ni)", "energy_meV_per_magnetic_atom": 21}]}, "ground_state": {"method": "r²SCAN", "program": "dft", "energy_above_hull_meV_per_atom": 55}, "notes_on_the_results": {"notes": ["By their coarse meshes of k-points, the list's energies can be several meV off.", "The polarisation is averaged over about 0.1 eV, and is negative since it favours the minority spin.", "This is the lowest state found from 48 collinear starts. The list's distances and energies, per Ni, are from rougher runs with fewer k-points, on the structure relaxed from parallel spins. With the two compared states relaxed and with the full k-points, the best other state lies 11.2 meV per Ni higher. The list leaves out further states, from +13.1 up."]}}